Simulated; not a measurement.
{"formula": "Y6Si2BiTe3", "space_group": "C2/m", "property": "orbital make-up of the electronic states", "method": {"name": "r²SCAN+rVV10, with Löwdin's projections of the states", "program": "our DFT code", "known_error": "In our tests on 61 crystals, our DFT code and VASP agreed within 0.05 eV on a centre and 1 point on a share nine times in ten, but another choice of orbitals often changes a share by 10 to 60% of itself, and typically moves a centre by 0.1 eV, or by 0.3 for an early metal's d and 0.7 for a metal's p."}, "notes": ["Our DFT code projects the states on free atoms' orbitals, made orthogonal by Löwdin's method, and our own script averages over energy, so counts and shares are approximate.", "A shell's centre is the mean energy of the middle 80% of its filled states, over all its element's atoms, and its marks are the means around their 10% and 90% points. Its count includes its share of the bonds, so a formally empty shell has one too.", "Energies are from the Fermi level, and states are counted down to −17 eV. A shell may have gaps between its marks, so its centre is a mean and needn't be a level. Weight in a distant band can pull a mark far out, and the centre too.", "Densities of states are of both spins, and are converged to about 5%, except beside narrow peaks and in dips. Those at the Fermi level are averaged over about 0.1 eV, so beside a steep edge they take in its tail.", "The rest of the states lies in shells that aren't named, such as most elements' outer s, or in no orbital, as between the atoms. Most metals' empty p shells aren't projected on, so their neighbours' counts and shares take in part of that weight.", "The d shell of Y is wide enough to take in part of the neighbours' states, so its weight in the filled states and at the Fermi level can be too high.", "These states are calculated without spin–orbit coupling, which would split Bi 6p and Te 5p."], "values": {"filled_shells": {"Y 4d": {"electrons_per_atom": 2.0, "centre_eV": -2.83, "lower_mark_eV": null, "upper_mark_eV": -0.9}, "Si 3p": {"electrons_per_atom": 3.3, "centre_eV": -1.77, "lower_mark_eV": -3.2, "upper_mark_eV": -1.1}, "Bi 6s": {"electrons_per_atom": 1.6, "centre_eV": -11.24, "lower_mark_eV": -11.4, "upper_mark_eV": -10.8}, "Bi 6p": {"electrons_per_atom": 3.8, "centre_eV": -2.59, "lower_mark_eV": -4.3, "upper_mark_eV": -1.5}, "Te 5s": {"electrons_per_atom": 1.7, "centre_eV": -12.2, "lower_mark_eV": -12.6, "upper_mark_eV": -11.6}, "Te 5p": {"electrons_per_atom": 4.6, "centre_eV": -3.86, "lower_mark_eV": -5.0, "upper_mark_eV": -2.4}}, "states_at_the_fermi_level_per_eV_per_atom": 0.21, "mean_states_per_eV_per_atom_in_ranges_from_the_fermi_level": {"−1.5 to 0 eV": 0.34, "−0.3 to 0 eV": 0.17, "0 to 0.3 eV": 0.3, "0 to 1.5 eV": 0.44}, "shares_at_the_fermi_level_percent": {"Y 4d": 82, "Te 5p": 5, "Si 3p": 5, "Bi 6p": 3, "the rest": 5}, "states_at_the_fermi_level_per_eV_per_atom_of_its_element": {"Y 4d": 0.34, "Si 3p": 0.066, "Bi 6s": 0.001, "Bi 6p": 0.071, "Te 5s": 0.001, "Te 5p": 0.046}}, "structure": {"cell": {"a": 18.831, "b": 4.275, "c": 8.673, "beta": 103.77}, "sites": [["Y", "4i", 0.1694, 0, 0.1124], ["Y", "4i", 0.1746, 0, 0.5674], ["Y", "4i", 0.4872, 0, 0.745], ["Si", "4i", 0.3318, 0, 0.6638], ["Bi", "2a", 0, 0, 0], ["Te", "2c", 0, 0, 0.5], ["Te", "4i", 0.3375, 0, 0.1659]], "relaxed_in": "r²SCAN+rVV10", "starting_structure": "a calculated one from the Alexandria database"}, "ground_state": {"method": "r²SCAN+rVV10", "program": "our DFT code", "energy_above_hull_meV_per_atom": 11, "magnetic_order": "none"}, "notes_on_the_results": {"notes": ["Part of Y 4d lies far down, among the s bands, which pull its lower mark down to −7.9 eV, so that isn't given as a value.", "Within 1.5 eV of the Fermi level the density of states, per eV and atom and averaged over about 0.1 eV, is highest (1.10) at the lower end of that range. Within 1.5 eV of the Fermi level it is lowest (0.094) at −0.65 eV."]}, "run_times": {"this_property": ["Our DFT code, r²SCAN+rVV10 single point with density of states (12 atoms, 405 k-points, 2,048-point k-mesh for the density of states): 1.7 min on 16 vCPUs (AMD EPYC)."]}}